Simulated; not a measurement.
{"formula": "MnTa2O6", "space_group": "P4_2/mnm", "property": "electronic permittivity and Born charges", "method": {"name": "HSE06 perturbation theory, with the ions held, on the structure from r²SCAN+U (U = 1.7 eV on Mn), in its magnetic order and averaged over that order's domains", "program": "dft", "known_error": "In our tests of HSE06 on 15 magnetic insulators, beside four in which it gave no value or didn't finish, the electronic permittivity was typically 6% from the measured one, and no crystal's mean error was much over 10%, except in two compounds of Eu, whose values were 20 and 51% too high."}, "notes": ["The indices and the reflectance, at normal incidence, hold well below the gap and above the vibrations, and the polarisability is by Clausius and Mossotti's relation. A single permittivity is a mean over directions, and the single index and the reflectance follow from the mean electronic permittivity. The principal indices are listed lowest first, and the birefringence is their spread.", "Tensors have x along a and y in the plane of a and b, and a Born tensor is that of the atom at its site's listed position, with a row for each direction of the field. An element's sites are numbered in the structure's order.", "The structure's stability wasn't tested in HSE06.", "The values leave out spin–orbit coupling.", "The remaining notes are on the crystal's structure and ground state.", "In our tests on oxides of divalent Mn or Ni, the gap in r²SCAN with a U was mostly too narrow, by up to 1.8 eV.", "r²SCAN+U can choose the wrong magnetic order, or give one to a crystal that really has none."], "structure": {"cell": {"a": 4.78, "c": 9.317}, "sites": [["Mn", "2a", 0, 0, 0], ["Ta", "4e", 0, 0, 0.3324], ["O", "4f", 0.3151, 0.3151, 0], ["O", "8j", 0.293, 0.293, 0.3182]], "relaxed_in": "r²SCAN+U (U = 1.7 eV on Mn)", "starting_structure": "a calculated one from the Materials Project"}, "values": {"electronic_permittivity": 4.8, "refractive_index": 2.19, "principal_refractive_indices": [2.176, 2.176, 2.221], "birefringence": 0.044, "reflectance_below_the_gap": 0.139, "electronic_polarisability_Å3_per_formula_unit": 14.2, "electronic_permittivity_tensor": [[4.74, 0, 0], [0, 4.74, 0], [0, 0, 4.93]], "born_charges_e": [{"site": "Mn", "mean": 2.59, "tensor": [[2.53, 0.26, 0], [0.26, 2.53, 0], [0, 0, 2.71]]}, {"site": "Ta", "mean": 7.22, "tensor": [[7.03, 0.8, 0], [0.8, 7.03, 0], [0, 0, 7.6]]}, {"site": "O1", "mean": -2.65, "tensor": [[-2.0, -0.76, 0], [-0.76, -2.0, 0], [0, 0, -3.95]]}, {"site": "O2", "mean": -2.93, "tensor": [[-3.15, -1.8, 0.88], [-1.8, -3.15, 0.88], [0.73, 0.73, -2.5]]}]}, "measured": ["Measured on MnTa2O6 (manganotantalite, Pbcn): size of the birefringence 0.15 (single crystal, at 589 nm)."], "ground_state": {"method": "r²SCAN+U", "program": "dft", "energy_above_hull_meV_per_atom": 10, "magnetic_order": "antiferromagnetic"}, "notes_on_the_results": {"notes": ["The remaining notes are on the crystal's structure and ground state.", "The crystal lies 10 meV per atom above another structure of this formula, a measured one (COD 8103683) in space group Pbcn."]}, "run_times": {"this_property": ["HSE06 single point (36 atoms, 12 k-points, spin-polarised): 1.7 min on 16 vCPUs (Intel Xeon).", "HSE06 DFPT permittivity and Born charges with their ground state (36 atoms, 12 k-points, further k-points of its own for the field's response, spin-polarised): 15 min on 32 vCPUs (Intel Xeon).", "Together these used 8.7 vCPU-hours."]}}